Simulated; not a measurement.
{"formula": "C21H15FO2", "space_group": "P2_1", "property": "orbital make-up of the electronic states", "method": {"name": "r²SCAN+rVV10, with Löwdin's projections of the states", "program": "our DFT code", "known_error": "In our tests on 61 crystals, our DFT code and VASP agreed within 0.05 eV on a centre and 1 point on a share nine times in ten, but another choice of orbitals often changes a share by 10 to 60% of itself, and typically moves a centre by 0.1 eV, or by 0.3 for an early metal's d and 0.7 for a metal's p."}, "notes": ["Our DFT code projects the states on free atoms' orbitals, made orthogonal by Löwdin's method, and our own script averages over energy, so counts and shares are approximate.", "A shell's centre is the mean energy of the middle 80% of its filled states, over all its element's atoms, and its marks are the means around their 10% and 90% points. Its count includes its share of the bonds, so a formally empty shell has one too.", "What a shell has below the lowest energy that is counted, as in the 2s bands of N, O and F, is left out, so its count can be short.", "Energies are from the valence-band top, and states are counted down to −12 eV. A shell may have gaps between its marks, so its centre is a mean and needn't be a level. Weight in a distant band can pull a mark far out, and the centre too.", "The shares of the highest filled and the lowest empty state are means over any states that are degenerate with them. Those within 0.3 eV can differ, since a flatter band nearby can outweigh that state.", "The rest of the states lies in shells that aren't named, such as most elements' outer s, or in no orbital, as between the atoms.", "The remaining notes are on the crystal's structure and ground state.", "In a crystal of molecules, the gap in r²SCAN+rVV10 was typically 35 to 45% narrower than by G₀W₀ in our tests."], "structure": {"cell": {"a": 6.118, "b": 15.113, "c": 8.036, "beta": 96.58}, "sites": [["C", "2a", -0.013, 0, 0.2657], ["C", "2a", 0.0236, 0.7678, 0.7952], ["C", "2a", 0.0367, 0.3536, 0.2505], ["C", "2a", 0.0588, 0.5119, 0.9056], ["C", "2a", 0.0875, 0.049, -0.0043], ["C", "2a", 0.1082, 0.9006, 0.6616], ["C", "2a", 0.1922, 0.0277, 0.3407], ["C", "2a", 0.2202, 0.7294, 0.7554], ["C", "2a", 0.2115, 0.1669, 0.6247], ["C", "2a", 0.2629, 0.0129, 0.5252], ["C", "2a", 0.292, 0.0756, 0.0731], ["C", "2a", 0.2839, 0.2441, 0.7062], ["C", "2a", 0.3061, 0.8641, 0.6238], ["C", "2a", 0.344, 0.0652, 0.2445], ["C", "2a", 0.3638, 0.7771, 0.6691], ["C", "2a", 0.3555, 0.0958, 0.6132], ["C", "2a", 0.3545, 0.6827, 0.2383], ["C", "2a", 0.4209, 0.8363, 0.1327], ["C", "2a", 0.4203, 0.9319, 0.5407], ["C", "2a", 0.426, 0.6045, 0.3188], ["C", "2a", 0.4972, 0.7533, 0.2229], ["H", "2a", 0.0434, 0.0561, 0.8622], ["H", "2a", 0.0419, 0.1615, 0.5686], ["H", "2a", 0.0846, 0.2287, 0.136], ["H", "2a", 0.1349, 0.4717, 0.6622], ["H", "2a", 0.1885, 0.3828, 0.2201], ["H", "2a", 0.1705, 0.2989, 0.7128], ["H", "2a", 0.1836, 0.6889, 0.1857], ["H", "2a", 0.2574, 0.6621, 0.7948], ["H", "2a", 0.2426, 0.8436, 0.1247], ["H", "2a", 0.3102, 0.5511, 0.3295], ["H", "2a", 0.4099, 0.1044, -0.0021], ["H", "2a", 0.4644, 0.8359, 0.0043], ["H", "2a", 0.4978, 0.8944, 0.1943], ["H", "2a", 0.5167, 0.7491, 0.6365], ["H", "2a", 0.5036, 0.0848, 0.3056], ["O", "2a", 0.074, 0.9846, 0.6071], ["O", "2a", 0.4008, 0.4298, 0.5112], ["F", "2a", 0.2581, 0.4862, 0.9801]], "relaxed_in": "r²SCAN+rVV10", "starting_structure": "a measured one from the Crystallography Open Database"}, "values": {"filled_shells": {"C 2p": {"electrons_per_atom": 2.8, "centre_eV": -4.48, "lower_mark_eV": -9.2, "upper_mark_eV": -0.6}, "H 1s": {"electrons_per_atom": 0.7, "centre_eV": -5.33, "lower_mark_eV": -9.8, "upper_mark_eV": -2.7}, "O 2p": {"electrons_per_atom": 4.4, "centre_eV": -3.97, "lower_mark_eV": -7.9, "upper_mark_eV": -0.2}, "F 2p": {"electrons_per_atom": 5.3, "centre_eV": -5.56, "lower_mark_eV": -8.9, "upper_mark_eV": -2.7}}, "shares_within_0.3_eV_of_the_valence_band_top_percent": {"C 2p": 73, "O 2p": 23, "H 1s": 2, "F 2p": 1, "the rest": 2}, "shares_within_0.3_eV_of_the_conduction_band_bottom_percent": {"C 2p": 77, "O 2p": 18, "the rest": 5}, "shares_of_the_highest_filled_state_percent": {"C 2p": 70, "O 2p": 27, "H 1s": 1, "the rest": 2}, "shares_of_the_lowest_empty_state_percent": {"C 2p": 77, "O 2p": 17, "H 1s": 1, "the rest": 5}}, "ground_state": {"method": "r²SCAN+rVV10", "program": "our DFT code", "energy_above_hull_meV_per_atom": 212, "magnetic_order": "none"}, "notes_on_the_results": {"notes": ["The remaining notes are on the crystal's structure and ground state.", "Its volume ends 7% smaller than in the measured structure from which it began. The calculation leaves out thermal and zero-point expansion."]}, "run_times": {"this_property": ["Our DFT code, r²SCAN+rVV10 single point with density of states (78 atoms, 48 k-points, 252-point k-mesh for the density of states): 7.8 min on 16 vCPUs (Intel Xeon)."]}}